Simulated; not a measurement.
{"series": "on several surfaces: Si₂Cl₆ binds at X–H and loses SiCl₃ as SiHCl₃", "what_changes": "the surface", "about": "These values are gathered from the members' own records, and the series may have further members that aren't given here. A pair of members is compared in the methods that have both. The methods disagree on it if two put it in opposite orders, each by more than any stated margin, and it's otherwise too close to tell if one is within that margin. Signs are counted likewise. A percentage is null where the mean size is within the margin. Agreement between methods doesn't show that they're right.", "quantities": [{"quantity": "the adsorption energy, in eV", "methods_and_checks": ["Plane-wave PAW DFT on slabs in VASP 6.6.1, with no zero-point terms. A learned potential proposed the structures, r²SCAN+rVV10 converged them, and any other method is a single point on those. This sort of step missed our check against measurements. Against 4 measured apparent activation energies, of silanes with silica's OH and of water with Al–CH₃, with zero-point terms added, r²SCAN+rVV10 was off by 0.27 eV on average (31% of their mean size), and too low in 2. On the same structures the error was 0.26 eV (30%) in HSE06-D3(BJ), 0.28 eV (33%) in rev-vdW-DF2, 0.48 eV (56%) in RPBE. Of 5 differences over 0.3 eV between those cases, r²SCAN+rVV10 had the right sign in 3, and was off by 0.45 eV (55%) on average. One reference was measured in supercritical CO₂, and one is our slope through two measured rates. No barrier of a metal precursor, or on a nitride, was checked. As a rough test of energies, one molecule's ligand exchanges in r²SCAN+rVV10 released this share of a whole cycle's measured heat, which includes the film's condensation: 72% for Al₂O₃. These checks, and any counts of repeated searches, are from calculations in our DFT code, another code. On our DFT code's structures for 81 cases, VASP's barriers and energies differed from that code's by a mean 0.016 eV in r²SCAN+rVV10 (1.4% of their mean size), by 0.009 eV or less in HSE06-D3(BJ) and RPBE (under 1%), and by 0.031 eV in rev-vdW-DF2 (3%). In the 38 quickest of 64 cases that were repeated whole, r²SCAN+rVV10's values differed by a median 0.013 eV (1%). But three of those searches ended with another path or site, and had values up to fourfold, or 1.5 eV, apart. RPBE has no dispersion term, so can put a state that dispersion binds, as it does a large adsorbed molecule, far too high. The methods' agreement is therefore also counted without it. A value “on a cluster” is a hybrid's on the slab, corrected to the named method on a cluster that is cut from it, and so isn't independent of that hybrid's."], "members": [{"member": "amorphous SiO₂ with 4.1 OH per nm²", "note": "Its own record lists a doubt. It lies at whichever site of one amorphous patch its own search chose, so a difference from another member can be that of their sites.", "r²SCAN+rVV10": -0.8, "HSE06-D3(BJ)": -0.98, "rev-vdW-DF2": -0.77, "RPBE": 0.46}, {"member": "α-cristobalite SiO₂(101) with 4.9 single silanols per nm²", "note": "Its own record lists a doubt.", "r²SCAN+rVV10": -0.62, "CCSD(T) on a cluster": -0.67, "HSE06-D3(BJ)": -0.69, "rev-vdW-DF2": -0.54, "RPBE": 0.5, "ωB97M-V on a cluster": -0.68}], "agreement": {"margin": 0.03, "all methods but RPBE and CCSD(T) on a cluster and ωB97M-V on a cluster": {"on_each_member's_sign": {"agree": 2, "disagree": 0}, "on_each_pair's_order": {"agree": 1, "disagree": 0}}, "all methods": {"on_each_member's_sign": {"agree": 0, "disagree": 2}, "on_each_pair's_order": {"agree": 1, "disagree": 0}}, "HSE06-D3(BJ) against r²SCAN+rVV10": {"on_each_member's_sign": {"agree": 2, "disagree": 0}, "on_each_pair's_order": {"agree": 1, "disagree": 0}, "mean_difference": -0.125, "mean_absolute_difference_as_percent_of_the_mean_size": 17.6, "mean_absolute_difference_in_changes_between_members_as_percent_of_their_mean_size": 61.1}, "rev-vdW-DF2 against r²SCAN+rVV10": {"on_each_member's_sign": {"agree": 2, "disagree": 0}, "on_each_pair's_order": {"agree": 1, "disagree": 0}, "mean_difference": 0.055, "mean_absolute_difference_as_percent_of_the_mean_size": 7.7, "mean_absolute_difference_in_changes_between_members_as_percent_of_their_mean_size": 27.8}, "RPBE against r²SCAN+rVV10": {"on_each_member's_sign": {"agree": 0, "disagree": 2}, "on_each_pair's_order": {"agree": 1, "disagree": 0}, "mean_difference": 1.19, "mean_absolute_difference_as_percent_of_the_mean_size": 167.6, "mean_absolute_difference_in_changes_between_members_as_percent_of_their_mean_size": 77.8}}}, {"quantity": "the reaction energy, in eV", "methods_and_checks": ["Plane-wave PAW DFT on slabs in VASP 6.6.1, with no zero-point terms. A learned potential proposed the structures, r²SCAN+rVV10 converged them, and any other method is a single point on those. This sort of step missed our check against measurements. Against 4 measured apparent activation energies, of silanes with silica's OH and of water with Al–CH₃, with zero-point terms added, r²SCAN+rVV10 was off by 0.27 eV on average (31% of their mean size), and too low in 2. On the same structures the error was 0.26 eV (30%) in HSE06-D3(BJ), 0.28 eV (33%) in rev-vdW-DF2, 0.48 eV (56%) in RPBE. Of 5 differences over 0.3 eV between those cases, r²SCAN+rVV10 had the right sign in 3, and was off by 0.45 eV (55%) on average. One reference was measured in supercritical CO₂, and one is our slope through two measured rates. No barrier of a metal precursor, or on a nitride, was checked. As a rough test of energies, one molecule's ligand exchanges in r²SCAN+rVV10 released this share of a whole cycle's measured heat, which includes the film's condensation: 72% for Al₂O₃. These checks, and any counts of repeated searches, are from calculations in our DFT code, another code. On our DFT code's structures for 81 cases, VASP's barriers and energies differed from that code's by a mean 0.016 eV in r²SCAN+rVV10 (1.4% of their mean size), by 0.009 eV or less in HSE06-D3(BJ) and RPBE (under 1%), and by 0.031 eV in rev-vdW-DF2 (3%). In the 38 quickest of 64 cases that were repeated whole, r²SCAN+rVV10's values differed by a median 0.013 eV (1%). But three of those searches ended with another path or site, and had values up to fourfold, or 1.5 eV, apart. RPBE has no dispersion term, so can put a state that dispersion binds, as it does a large adsorbed molecule, far too high. The methods' agreement is therefore also counted without it. A value “on a cluster” is a hybrid's on the slab, corrected to the named method on a cluster that is cut from it, and so isn't independent of that hybrid's."], "members": [{"member": "amorphous SiO₂ with 4.1 OH per nm²", "note": "Its own record lists a doubt. In RPBE another of its products lies lower. It lies at whichever site of one amorphous patch its own search chose, so a difference from another member can be that of their sites.", "r²SCAN+rVV10": -1.56, "HSE06-D3(BJ)": -1.52, "rev-vdW-DF2": -1.38, "RPBE": -0.92}, {"member": "α-cristobalite SiO₂(101) with 4.9 single silanols per nm²", "note": "Its own record lists a doubt.", "r²SCAN+rVV10": -1.47, "HSE06-D3(BJ)": -1.43, "rev-vdW-DF2": -1.28, "RPBE": -0.93}], "agreement": {"margin": 0.03, "all methods but RPBE": {"on_each_member's_sign": {"agree": 2, "disagree": 0}, "on_each_pair's_order": {"agree": 1, "disagree": 0}}, "all methods": {"on_each_member's_sign": {"agree": 2, "disagree": 0}, "on_each_pair's_order": {"agree": 0, "disagree": 0, "too_close_to_tell": 1}}, "HSE06-D3(BJ) against r²SCAN+rVV10": {"on_each_member's_sign": {"agree": 2, "disagree": 0}, "on_each_pair's_order": {"agree": 1, "disagree": 0}, "mean_difference": 0.04, "mean_absolute_difference_as_percent_of_the_mean_size": 2.6, "mean_absolute_difference_in_changes_between_members_as_percent_of_their_mean_size": 0.0}, "rev-vdW-DF2 against r²SCAN+rVV10": {"on_each_member's_sign": {"agree": 2, "disagree": 0}, "on_each_pair's_order": {"agree": 1, "disagree": 0}, "mean_difference": 0.185, "mean_absolute_difference_as_percent_of_the_mean_size": 12.2, "mean_absolute_difference_in_changes_between_members_as_percent_of_their_mean_size": 11.1}, "RPBE against r²SCAN+rVV10": {"on_each_member's_sign": {"agree": 2, "disagree": 0}, "on_each_pair's_order": {"agree": 0, "disagree": 0, "too_close_to_tell": 1}, "mean_difference": 0.59, "mean_absolute_difference_as_percent_of_the_mean_size": 38.9, "mean_absolute_difference_in_changes_between_members_as_percent_of_their_mean_size": 111.1}}}]}